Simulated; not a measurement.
{"film": "amorphous InGaZnO₄ (cooled at 270 K/ps)", "defect": "two H in an oxygen vacancy", "series": "Pairs of H in oxygen vacancies in amorphous InGaZnO₄ (cooled at 270 K/ps), from site to site", "method": "Plane-wave PAW DFT in our DFT code, at the one k-point (¼, ¼, ¼) and at the film's own fixed lattice. r²SCAN found the structures, with the middle of a smooth cutoff at 330 eV in the searches and then at 540 eV. HSE06, DD-PBE0 and HISS are single points at those structures, at 510 eV. DD-PBE0 has 1/ε∞ = 0.279 of exact exchange, by the film's calculated ε∞, and HISS is a double range-separated hybrid. An even number of electrons was relaxed without spin, and then tested for a lower magnetic state in r²SCAN, but in the hybrids only at saddles with a narrow gap. \"HSE06, relaxed\" is no single point, but has each structure converged again in HSE06. At each charge DFT relaxed starting structures about the site, and for a full shell that stayed there a learned potential proposed more. The lowest form at the site was taken, which needn't be the lowest in the cell. Where hops were searched, it then settled, step by step, into any lower minimum that it reaches with its electrons kept, either over less than 0.2 eV or, if that minimum is no hop away, by a way no higher than its lowest hop. Values are for the settled form unless they say otherwise. At charge 0 only forms with both H on metals were searched, and others may lie lower. At +2, which was searched less widely, the pair is H₂, or one H on metal with a hydroxyl near it. A formation energy has the Fermi level at the conduction edge, counts O from ½O₂ and H from ½H₂ at rest, and has Kumagai and Oba's correction for a charge's images. A level (q/q′) is the Fermi level at which those charges tie. Levels are counted from the same method's conduction edge in the perfect cell, with its atoms at rest, so a negative one is in the gap and a positive one in the band. That edge is at Γ, from a 2×2×2 mesh. Electrons that spread over more than a quarter of the atoms are the band's, and give no value. Atoms' shares and charges, lengths and harmonic wavenumbers are r²SCAN's. A free energy adds the ideal gas and three modes for each atom that comes or goes, and no other change in the film's vibrations or edges. To see whether the glass itself had relaxed, each full shell's form was undone, with any missing O put back in the best of up to 25 holes. A form one hop away wasn't, and may include such a gain. It's the end of one of the lowest few hops, and others may end lower. In, Ga and Zn count as bonded to O within 2.65, 2.35 and 2.5 Å, and to H within 2.45, 2.2 and 2.25. A bond to O is broken or made if it passes that by 0.15 Å on both sides. Coordinates are in Å from the O, the vacant site, the H or the middle of two H.", "film's_making": "The film is modelled by 8 cubic, periodic and stoichiometric cells of 168 atoms, with no surface and no hydrogen of their own. A learned potential cooled each from a melt, at 270 K/ps from 1,900 to 700 K, at no pressure. r²SCAN relaxed the cells to zero pressure, though a cube keeps a shear stress of about 1 GPa, and aged them: it put a vacancy (neutral, and +2) or a proton at each O, or a hydride beside each metal atom, relaxed, undid that and relaxed again, and kept any form that was over 0.04 eV lower with no O–O or metal–metal bond. A wider search can still find lower ones. A sputtered or ALD film isn't made so, and its structure may differ.", "known_errors": "At 34 sites r²SCAN's search was repeated with twice the effort and another seed. Of their 60 forms, 49 kept their energy within 0.05 eV. Seven came out lower, by up to 0.4 eV (about 30% of r²SCAN's gap), and four higher, by up to 0.75. Forms in five compositions were relaxed again in cells eight times as large, in r²SCAN at the lower cutoff and with no new search. Some bare vacancies then gave their electrons to the band, and fell by 0.4 to 1.5 eV (30% of r²SCAN's gap or more), so the small cell can hold forms that a film wouldn't. They were all three neutral ones whose filled level lay within 0.3 eV of the conduction edge, three of 13 from there to 0.7, and seven of nine at +1 within 0.6, but none of 13 deeper forms. With electrons kept at the defect, 39 levels moved by 0.05 eV (root mean square; 4% of that gap), and 81 formation energies by 0.06, but 20 others, in which more than five atoms move over 0.5 Å, by 0.18 (15%). At the same structures, 16 r²SCAN levels differed in VASP by 0.04 eV, and 40 formation energies by 0.07 (root mean squares; 3 and 5% of the gap). From each method's conduction edge, 29 levels lay on average 0.57 eV higher in r²SCAN than in the RPA with G₀W₀'s edge, and 0.40 higher in HSE06 (19 and 14% of G₀W₀'s gap). DD-PBE0's and HISS's differed from the RPA's by 2 and 5% of it (root mean squares), though their gaps are 17% wider.", "lab_check": "We found no measured thermodynamic level or formation energy of this defect in an amorphous film, so those and their trends with composition are unchecked. HSE06's gap of amorphous InGaZnO₄ is 21% under measured ones, and DD-PBE0's and HISS's are 8 to 9% over.", "cell": {"atoms": "In24 Ga24 Zn24 O96", "side_Å": 12.91, "film's_density_g/cm³": 5.75}, "site": "cell 6, site 118 (In2Ga), an O that was chosen at random, apart from its cell's others", "that_O_in_the_perfect_film": {"its_metals_(and_how_many_O_each_has)": "Ga at 1.82 Å (4 O), In at 2.14 Å (6 O), In at 2.32 Å (5 O)", "Bader_charge_e": -1.28, "electron's_potential_energy_over_the_mean_at_O_eV": -0.15, "atoms_within_3.5_Å_xyz": "O 0.00 0.00 0.00; Ga 1.05 -0.27 1.47; In -1.35 -1.32 -1.01; In 0.05 2.31 0.21; O 1.37 1.59 1.69; Zn 1.55 0.66 -2.22; O 0.41 2.13 -1.93; O -0.69 -2.84 0.22; O -1.95 2.32 -0.33; O 2.50 -0.92 -1.62; O -2.96 -1.10 0.69; O 2.84 -0.72 1.63; O -2.76 0.02 -1.91; O 0.77 -0.68 3.31"}, "cell's_gap_eV": {"r²SCAN": 1.33, "HSE06": 2.44, "DD-PBE0": 3.42, "HISS": 3.37, "HSE06, relaxed": 2.51}, "calculated_static_permittivity_in_the_correction": 12.3, "charges": [{"charge": "+2", "starting_structures": "31", "hydrogen_is": "one H on metal and a hydroxyl", "hydrogen": [{"nearest_O_Å": 2.477, "its_metals": "Ga at 1.57 Å (3 O), In at 2.35 Å (5 O)", "other_H_Å": 3.065, "Bader_charge_e": -0.4}, {"nearest_O_Å": 0.979, "next_O_Å": 1.95, "between_those_O_Å": 2.93, "nearest_O's_metals": "Zn at 2.01 Å (5 O), In at 2.14 Å (5 O)", "other_H_Å": 3.065, "Bader_charge_e": 0.61}], "from_the_chosen_site_Å": 1.31, "film's_change": {"furthest_move": "Zn by 1.11 Å", "move_over_0.5_Å": "1 Zn, 1 In and 2 O", "bonds_broken": "1 In–O and 1 Zn–O", "bonds_made": "1 In–O and 1 Zn–O"}, "atoms_within_3.5_Å_xyz": "H 0.88 -1.24 -0.23; H -0.88 1.24 0.23; O -0.62 1.62 -0.63; Ga 1.99 -0.96 0.84; O -1.58 0.55 1.91; O 2.42 0.85 0.60; In 1.46 2.15 -0.70; O -2.12 -1.92 0.05; In -0.66 -2.23 -1.70; O -1.82 -0.64 -2.35; Ga -2.16 -1.17 1.80; O 1.34 1.26 -2.64; O 1.66 -1.37 2.69; In -0.89 1.03 -3.22", "H's_wavenumbers_cm⁻¹": [3471, 1806, 1021, 786, 656, 518], "formation_energy_eV": {"r²SCAN": 2.21, "HSE06": 2.36, "DD-PBE0": 3.18, "HISS": 3.19, "HSE06, relaxed": 2.42}, "of_which_the_images'_correction_in_r²SCAN_eV": 0.39, "to_add_for_a_free_energy_eV": {"for its H, against 0.05 bar of H₂": {"100 °C": 0.74}, "note": "Those two gases can't be in equilibrium together. In H₂, water sets a far lower potential for O, which wasn't calculated."}}, {"charge": "+1", "starting_structures": "2, of which 1 trapped their charge elsewhere in the film and 1 gave electrons to the conduction band", "no_form": "r²SCAN found none here, and the hybrids weren't tried."}, {"charge": "0", "starting_structures": "38", "hydrogen_is": "two H on metals", "hydrogen": [{"nearest_O_Å": 2.461, "its_metals": "Ga at 1.52 Å (3 O)", "other_H_Å": 2.441, "Bader_charge_e": -0.36}, {"nearest_O_Å": 2.534, "its_metals": "In at 1.78 Å (5 O), Zn at 1.89 Å (3 O)", "other_H_Å": 2.441, "Bader_charge_e": -0.42}], "from_the_chosen_site_Å": 0.43, "film's_change": {"furthest_move": "Zn by 1.10 Å", "move_over_0.5_Å": "4 Zn, 6 O, 4 In and 1 Ga", "bonds_broken": "4 In–O, 1 Ga–O and 4 Zn–O", "bonds_made": "4 In–O, 1 Ga–O and 4 Zn–O"}, "H's_wavenumbers_cm⁻¹": [2097, 1623, 816, 663, 594, 549], "formation_energy_eV": {"r²SCAN": 3.27, "HSE06": 3.08, "DD-PBE0": 3.06, "HISS": 3.14, "HSE06, relaxed": 3.07}, "to_add_for_a_free_energy_eV": {"note": "Those two gases can't be in equilibrium together. In H₂, water sets a far lower potential for O, which wasn't calculated."}}], "level_(+2/0)_from_the_conduction_edge_eV": {"r²SCAN": 0.53, "HSE06": 0.36, "DD-PBE0": -0.06, "HISS": -0.03, "HSE06, relaxed": 0.33}, "stable_charge_at_the_conduction_edge,_before_any_hop": {"r²SCAN": "+2", "HSE06": "+2", "DD-PBE0": "0", "HISS": "0", "HSE06, relaxed": "+2"}, "those_methods_agree_on_it": false, "formation_energy_of_this_site's_vacancy_with_no_H,_before_any_settling_elsewhere,_by_charge_eV": {"+2": {"r²SCAN": 2.95, "HSE06": 3.01, "DD-PBE0": 3.89, "HISS": 4.06, "HSE06, relaxed": 3.04}, "0": {"r²SCAN": 3.38, "HSE06": 3.11, "DD-PBE0": 3.17, "HISS": 3.53, "HSE06, relaxed": 3.09}}, "energy_of_filling_it_from_H₂,_for_each_H,_with_electrons_at_the_conduction_edge_eV": {"from charge 0 to 0": {"r²SCAN": -0.06, "HSE06": -0.02, "DD-PBE0": -0.06, "HISS": -0.2, "HSE06, relaxed": -0.01}, "from charge +2 to 0": {"r²SCAN": 0.16, "HSE06": 0.03, "DD-PBE0": -0.41, "HISS": -0.46, "HSE06, relaxed": 0.02}}, "notes": ["At charge 0, the film doesn't go back once the defect is undone, but in r²SCAN stays 0.06 eV over where it began."], "note_on_the_runs": "A run of rough relaxations has up to four, with the time of all and the steps of the longest.", "run_times": ["rough r²SCAN relaxations of a search, in our DFT code, 36 runs (168 to 169 atoms): 38 to 757 s each on 8 vCPUs (AMD EPYC).", "relaxations with a learned potential, and not DFT, 2 runs (169 atoms): 6 to 7 s each on one shared H100.", "r²SCAN relaxation and single point, in our DFT code, 4 runs (168 to 169 atoms): 172 to 269 s each on 8 vCPUs (AMD EPYC).", "single points in HSE06, DD-PBE0, HISS, with the search for lower states, in our DFT code, 3 runs (168 to 169 atoms): 51 to 58 s each on one H200.", "HSE06 relaxation and single point, in our DFT code, 3 runs (168 to 169 atoms): 21 to 24 s each on one H200.", "r²SCAN force constants by finite differences, in our DFT code, 3 runs (168 to 169 atoms): 384 to 658 s each on 8 vCPUs (AMD EPYC, Intel Xeon).", "the molecule O₂ in each method, in our DFT code (2 atoms): 69 s on one H200.", "the molecule H₂ in each method, in our DFT code (2 atoms): 52 s on one H200.", "single points in r²SCAN, HSE06, DD-PBE0, HISS, with the search for lower states, in our DFT code (168 atoms): 133 s on one H200.", "single points in HSE06, with the search for lower states, in our DFT code (168 atoms): 43 s on one H200."]}